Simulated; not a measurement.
{"formula": "Ti6PdGe", "space_group": "Pm-3", "property": "plasma frequency and Fermi velocity", "method": {"name": "r²SCAN", "program": "The DFT code and BoltzTraP2 26.3.1", "known_error": "In our tests on 28 metals, its plasma frequencies missed the measured ones by 13% in the median and were mostly too high, most of all in the magnets Fe and FeSn, at 1.7 and 2.6 times the measured."}, "notes": ["BoltzTraP2 interpolated the bands from 238 irreducible k-points. The sums over the Fermi surface are at 300 K, without spin–orbit coupling. The plasma frequency is Drude's, unscreened. All electrons are taken to have one mean free path λ, which isn't calculated. Correlations that make electrons heavier are left out.", "These are the figures of the magnetic order that is given, and can change much with that order."], "caution": "The crystal's structure or ground state is in some doubt; see the notes after the results.", "values": {"plasma_frequency_eV": 2.55, "rms_fermi_velocity_1e5_m_per_s": 1.89, "resistivity_times_mean_free_path_1e-16_ohm_m2": 15.8, "spin_polarisation_of_current_percent": 0}, "structure": {"cell": {"a": 5.038}, "sites": [["Ti", "6f", 0.2462, 0, 0.5], ["Pd", "1a", 0, 0, 0], ["Ge", "1b", 0.5, 0.5, 0.5]], "relaxed_in": "r²SCAN", "starting_structure": "a calculated one from the Alexandria database"}, "ground_state": {"method": "r²SCAN", "program": "dft", "energy_above_hull_meV_per_atom": 21, "magnetic_order": "ferromagnetic", "kind_of_order_is_decided_in_this_method": false}, "notes_on_the_results": {"notes": ["The mean plasma frequency is 1.80 eV for the majority spin and 1.81 eV for the minority spin, which add in squares. In these sums the two spins have 0.49 and 0.63 states per eV and atom, with root-mean-square velocities of 2.02 and 1.79 × 10⁵ m/s. With one relaxation time, the current's spin polarisation is 0%.", "The remaining notes are on the crystal's structure and ground state.", "The magnetic order is undecided, since the lowest states are too close to rank with confidence. DFT often gives a metal weak moments that the real one lacks, so this one's may not be real."]}, "run_times": {"this_property": ["r²SCAN single point with band energies (8 atoms, 686 k-points, bands at 45 k-points, spin-polarised): 28 s on 4 vCPUs (AMD EPYC).", "r²SCAN single point with band energies, 4 runs (8 atoms, 686 k-points, spin-polarised): from 10 s (bands at 90 k-points) to 20 s (bands at 320 k-points) on 16 vCPUs (AMD EPYC), summing to 65 s.", "BoltzTraP2, band interpolation and Boltzmann transport, 3 runs (8 atoms, 18 bands): from 6 s (45 irreducible k-points) to 6 s (238 irreducible k-points) on 4 vCPUs (AMD EPYC), summing to 18 s.", "Together these used 20 vCPU-minutes."]}}